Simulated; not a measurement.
{"formula": "BaFe12O19", "space_group": "P6_3/mmc", "property": "relaxed structure and ground state", "method": {"name": "RPBE", "program": "dft", "in_general": "The crystal is relaxed with density functional theory in a plane-wave PAW code, using RPBE, a GGA functional, with spin. DFT starts from a learned potential's guess (PET-MAD or PET-OMat) where that lies near the starting structure, and from the starting structure too where the guess goes far. A few collinear magnetic orders are tried wherever a moment survives, and the relaxation keeps the starting symmetry unless such an order lowers it. All this is at 0 K, for perfectly ordered crystals, without zero-point energy, spin–orbit coupling, a Hubbard U or long-range dispersion forces."}, "structure": {"cell": {"a": 5.948, "c": 23.62}, "sites": [["Ba", "2c", "1/3", "2/3", 0.25], ["Fe", "2a", 0, 0, 0], ["Fe", "2b", 0, 0, 0.25], ["Fe", "4f", "1/3", "2/3", 0.5259], ["Fe", "4f", "1/3", "2/3", 0.6897], ["Fe", "12k", 0.1692, 0.3384, 0.108], ["O", "4e", 0, 0, 0.1501], ["O", "4f", "1/3", "2/3", 0.0551], ["O", "6h", 0.8186, 0.6372, 0.25], ["O", "12k", 0.1588, 0.3176, 0.5514], ["O", "12k", 0.4999, -0.0002, 0.1499]], "relaxed_in": "RPBE", "starting_structure": "a measured one from the Crystallography Open Database", "before_relaxation": {"space_group": "P6_3/mmc", "cell": {"a": 5.865, "c": 23.099}, "sites": [["Ba", "2c", "1/3", "2/3", 0.25], ["Fe", "2a", 0, 0, 0], ["Fe", "2b", 0, 0, 0.25], ["Fe", "4f", "1/3", "2/3", 0.528], ["Fe", "4f", "1/3", "2/3", 0.6897], ["Fe", "12k", 0.1666, 0.3332, 0.1083], ["O", "4e", 0, 0, 0.1519], ["O", "4f", "1/3", "2/3", 0.0555], ["O", "6h", 0.812, 0.624, 0.25], ["O", "12k", 0.159, 0.318, 0.5523], ["O", "12k", 0.5, 0, 0.1493]]}}, "values": {"volume_Å3_per_atom": 11.31, "density_g_per_cm3": 5.1, "formation_energy_eV_per_atom": -1.27, "band_gap_eV": 0.14, "least_direct_gap_eV": 0.52, "magnetic_order": "ferrimagnetic", "net_spin_moment_μB_per_formula_unit": 20.0, "largest_atomic_spin_moment_μB": 3.64}, "measured": ["Measured at an unlisted temperature: a = 5.865 Å and c = 23.099 Å (Collomb et al., Journal of Magnetism and Magnetic Materials, 1986; COD 1008328). The relaxed volume is 5.2% larger. In the measured cell, the relaxed fractional coordinates put every atom within 0.07 Å of its measured place."], "notes_on_the_results": {"notes": ["Relaxed BaFe₁₂O₁₉: space group P6_3/mmc, 64 atoms in the primitive cell, 11.31 Å³ per atom, 5.10 g/cm³", "Neighbours: Ba has 12 O (6 at 2.92 and 6 at 2.98 Å) [BaO₁₂ anticuboctahedron]. Fe1, Fe4 and Fe5 have 6 O at 1.96 to 2.16 Å [FeO₆ octahedron, angles 80 to 99°]. Fe2 has 5 O (3 at 1.87 and 2 at 2.36 Å) [distorted FeO₅ trigonal bipyramid]. Fe3 has 4 O (3 at 1.90 and 1 at 1.91 Å) [FeO₄ tetrahedron]. O1 has 4 Fe (3 at 2.01 and 1 at 2.36 Å). O2 and O4 have 4 Fe at 1.90 to 2.16 Å. O3 has 3 Fe (1 at 1.87 and 2 at 2.12 Å) and 2 Ba at 2.98 Å. O5 has 3 Fe (1 at 1.96 and 2 at 1.97 Å) and 1 Ba at 2.92 Å. The shortest Fe–Fe distance is 2.85 Å and Ba–Fe 3.43 Å.", "Formation energy: −1.270 eV per atom, from bcc Ba (space group Im-3m), ferromagnetic bcc Fe (space group Im-3m) and O₂ molecules.", "Magnetism: ferrimagnetic, with a net moment of 20.00 μB per formula unit (μ₀M = 0.644 T). Spins are parallel out to 3.09 Å, and opposed in all of the Fe1–Fe3 pairs at 3.49 Å and in all of the Fe4–Fe5 pairs at 3.55 Å. The moments within atomic spheres, whose radii are about 0.4 of each atom's shortest bond and so grow with it, are Fe1 3.64, Fe2 3.33, Fe3 −3.28, Fe4 −3.32, Fe5 3.60, O1 0.41, O2 0.12, O3 0.08, O4 0.09, O5 0.19 μB.", "This is the lowest state found from 110 collinear starts. On one structure close to the final one, rougher runs with fewer k-points give the states these energies in meV per Fe, by the share of pairs that are opposed: this order (none of Fe4–Fe4 at 2.85 Å, none of Fe5–Fe5 at 2.93 Å, none of Fe1–Fe5 at 3.09 Å, all of Fe1–Fe3 at 3.49 Å and all of Fe2–Fe4 at 3.72 Å), −424; all of Fe4–Fe4 at 2.85 Å, none of Fe5–Fe5 at 2.93 Å, none of Fe1–Fe5 at 3.09 Å, all of Fe1–Fe3 at 3.49 Å and half of Fe2–Fe4 at 3.72 Å, −400; none of Fe4–Fe4 at 2.85 Å, none of Fe5–Fe5 at 2.93 Å, none of Fe1–Fe5 at 3.09 Å, all of Fe1–Fe3 at 3.49 Å and none of Fe2–Fe4 at 3.72 Å, −377; parallel, 0. With each relaxed and with the full k-points, this state lies 338 meV per Fe below parallel spins. The list leaves out further states, from −349 up.", "Band gap (RPBE): 0.14 eV, from the top of the valence bands at a point near k = (0.07, 0, 0) in the majority spin to the bottom of the conduction bands at Γ in the other. At their nearest, the two edges' k-points lie 0.09 Å⁻¹ apart. The least direct gap within one spin is 0.52 eV, at Γ. Here k is in the reciprocal axes of the conventional cell."]}, "run_times": {"this_calculation": ["The learned potential PET-OMat, first guess at the structure, which DFT may not use (64 atoms): 13 s on 4 vCPUs (Intel Xeon).", "RPBE single point, 3 runs (64 atoms): from 28 s (50 k-points, light settings) to 79 s (16 k-points, spin-polarised) on 4 vCPUs, summing to 2.7 min.", "RPBE single point, 102 runs (spin-polarised): from 18 s to 9.2 min (both of those: 64 atoms, 50 k-points, light settings) on 16 vCPUs, summing to 3.0 h.", "RPBE relaxation, 9 runs (spin-polarised): from 67 s (64 atoms, 98 k-points, 7 steps) to 4.0 min (64 atoms, 98 k-points, 10 steps) on 16 vCPUs (AMD EPYC), summing to 23 min.", "RPBE single point, 11 runs (spin-polarised, light settings): from 76 s to 6.7 min (both of those: 64 atoms, 50 k-points) on 16 vCPUs, summing to 36 min.", "RPBE single point with band energies, 2 runs (64 atoms, 98 k-points, spin-polarised): 80 s (bands at 13 k-points) and 93 s (bands at 44 k-points) on 16 vCPUs.", "Together these used 65 vCPU-hours."]}}